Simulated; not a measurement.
{"formula": "Ba3GaAs3", "space_group": "Pnma", "property": "refractive index and optical absorption", "method": {"name": "r²SCAN+rVV10 by independent particles, moved to HSE06's gap, without excitons, local fields, phonons or spin–orbit coupling", "program": "dft", "known_error": "In our tests on 54 crystals with direct gaps over 1.2 eV, it missed the refractive index measured below the gap by 3% on average, while Abbe numbers were about a quarter too high, and absorption near the edge was often only half the measured."}, "notes": ["The onsets share the error of HSE06's gap. In our tests on 150 semiconductors to which it gave 1 to 4 eV, HSE06 missed the measured gap by 0.3 eV on average, and was up to about 1 eV too narrow in ionic ones."], "caution": "The crystal's structure or ground state is in some doubt; see the notes after the results.", "structure": {"cell": {"a": 13.37, "b": 19.954, "c": 6.804}, "sites": [["Ba", "4c", 0.0207, 0.25, 0.1626], ["Ba", "4c", 0.2314, 0.25, 0.6863], ["Ba", "8d", 0.0106, 0.0754, 0.7747], ["Ba", "8d", 0.2342, 0.0749, 0.3126], ["Ga", "8d", 0.1275, 0.6649, 0.5174], ["As", "4c", 0.2714, 0.25, 0.2074], ["As", "4c", 0.4769, 0.25, 0.8259], ["As", "8d", 0.0171, 0.5912, 0.7257], ["As", "8d", 0.2401, 0.5922, 0.3091]], "relaxed_in": "r²SCAN+rVV10", "starting_structure": "a measured one from the Crystallography Open Database"}, "values": {"refractive_index_at_long_wavelengths": 2.97, "electronic_permittivity": 8.83, "refractive_index_at_589_nm": 3.59, "refractive_index_at_589_nm_by_polarisation": {"along a": 3.51, "along b": 3.78, "along c": 3.47}, "birefringence_at_long_wavelengths": 0.154, "birefringence_at_589_nm": 0.311, "abbe_number": null, "onset_of_direct_absorption_at_1_per_μm_eV": 1.46, "onset_above_band_gap_eV": 0.13, "onset_of_direct_absorption_at_10_per_μm_eV": 2.0, "direct_absorption_at_589_nm_per_μm": 13, "efficiency_of_an_ideal_solar_cell_0.5_μm_thick_by_direct_absorption_percent": 29.2}, "ground_state": {"method": "r²SCAN+rVV10", "program": "dft", "energy_above_hull_meV_per_atom": 0, "magnetic_order": "none"}, "notes_on_the_results": {"notes": ["Every transition is moved up by 0.35 eV, which makes the least direct gap 1.34 eV, as in HSE06. That is also its band gap, to within 0.02 eV.", "The transition across r²SCAN+rVV10's least direct gap, at Γ, is weak: its Kane energy 2|p|²/m is 0.02 eV, as a mean over polarisations (0.00 along a, 0.06 along b and 0.00 along c). That is summed over the 2 transitions within about 0.03 eV of the lowest. The first transition at that point whose mean Kane energy is 1 eV or more lies 0.35 eV higher.", "Some polarisation reaches 1 per μm at 1.41 eV, and at 1.55 eV all of them do, a spread of 0.14 eV. By axis, it is first reached at 1.41 eV along a, 1.48 eV along b and 1.55 eV along c.", "Up to 8 eV, the mean ε₂, smoothed by 0.1 eV, has a peak of 10 at 4.2 eV.", "Light of 589 nm lies above the direct gap, so the index there is the real part of a complex one, which we haven't tested and which can change fast with the wavelength. The mean index doesn't rise from 656 nm to 486, where it is 3.53 and 3.49, so it has no Abbe number.", "Sunlight (AM1.5G) offers 35.2 mA/cm² above the band gap of 1.33 eV, of which a film 500 nm thick on a mirror, with no reflection at its front, absorbs 30.7. With only the radiative loss of a perfect absorber with that gap, a film's efficiency would be 29.2%.", "The remaining notes are on the crystal's structure and ground state.", "At its size, the gap in r²SCAN+rVV10 is typically 20 to 40% too narrow, by our tests, and can be under half the real one."]}, "run_times": {"this_property": ["HSE06 single point with band energies (56 atoms, 4 k-points, bands at 1 k-point): 48 s on 32 vCPUs (AMD EPYC).", "r²SCAN+rVV10 single point with independent-particle optics (56 atoms, 30 k-points, 783 bands, k·p interpolation between the k-points): 5.2 min on 16 vCPUs (AMD EPYC).", "r²SCAN+rVV10 single point with independent-particle optics (56 atoms, 30 k-points, 1 k-point for the optics, 209 empty bands): 3.8 min on 16 vCPUs (AMD EPYC).", "Together these used 2.8 vCPU-hours."]}}